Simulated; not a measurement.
{"formula": "ScZrN", "space_group": "P-6m2", "property": "orbital make-up of the electronic states", "method": {"name": "r²SCAN, with Löwdin's projections of the states", "program": "our DFT code", "known_error": "In our tests on 61 crystals, our DFT code and VASP agreed within 0.05 eV on a centre and 1 point on a share nine times in ten, but another choice of orbitals often changes a share by 10 to 60% of itself, and typically moves a centre by 0.1 eV, or by 0.3 for an early metal's d and 0.7 for a metal's p."}, "notes": ["Our DFT code projects the states on free atoms' orbitals, made orthogonal by Löwdin's method, and our own script averages over energy, so counts and shares are approximate.", "A shell's centre is the mean energy of the middle 80% of its filled states, over all its element's atoms, and its marks are the means around their 10% and 90% points. Its count includes its share of the bonds, so a formally empty shell has one too.", "What a shell has below the lowest energy that is counted, as in the 2s bands of N, O and F, is left out, so its count can be short.", "Energies are from the Fermi level, and states are counted down to −12 eV. A shell may have gaps between its marks, so its centre is a mean and needn't be a level. Weight in a distant band can pull a mark far out, and the centre too.", "Densities of states are of both spins, and are converged to about 5%, except beside narrow peaks and in dips. Those at the Fermi level are averaged over about 0.1 eV, so beside a steep edge they take in its tail.", "The rest of the states lies in shells that aren't named, such as most elements' outer s, or in no orbital, as between the atoms. Most metals' empty p shells aren't projected on, so their neighbours' counts and shares take in part of that weight.", "The d shell of Sc is wide enough to take in part of the neighbours' states, so its weight in the filled states and at the Fermi level can be too high."], "values": {"filled_shells": {"Sc 3d": {"electrons_per_atom": 1.6, "centre_eV": -2.64, "lower_mark_eV": -5.3, "upper_mark_eV": -0.5}, "Zr 4d": {"electrons_per_atom": 2.9, "centre_eV": -1.82, "lower_mark_eV": -5.2, "upper_mark_eV": -0.4}, "N 2p": {"electrons_per_atom": 4.1, "centre_eV": -4.54, "lower_mark_eV": -5.8, "upper_mark_eV": -3.6}}, "states_at_the_fermi_level_per_eV_per_atom": 0.31, "mean_states_per_eV_per_atom_in_ranges_from_the_fermi_level": {"−1.5 to 0 eV": 0.65, "−0.3 to 0 eV": 0.23, "0 to 0.3 eV": 0.48, "0 to 1.5 eV": 0.62}, "shares_at_the_fermi_level_percent": {"Zr 4d": 53, "Sc 3d": 36, "N 2p": 3, "the rest": 9}, "states_at_the_fermi_level_per_eV_per_atom_of_its_element": {"Sc 3d": 0.33, "Zr 4d": 0.48, "N 2p": 0.027}}, "structure": {"cell": {"a": 3.188, "c": 10.854}, "sites": [["Sc", "2g", 0, 0, 0.2371], ["Zr", "1c", "1/3", "2/3", 0], ["Zr", "1d", "1/3", "2/3", 0.5], ["N", "2i", "2/3", "1/3", 0.1308]], "relaxed_in": "r²SCAN", "starting_structure": "a calculated one from the Alexandria database"}, "ground_state": {"method": "r²SCAN", "program": "our DFT code", "energy_above_hull_meV_per_atom": 86, "magnetic_order": "none"}, "notes_on_the_results": {"notes": ["Within 1.5 eV of the Fermi level the density of states, per eV and atom and averaged over about 0.1 eV, is highest (1.02) at −1.35 eV. It stays above half of that from −1.63 to −0.83 eV, which reaches beyond those 1.5 eV. Within 1.5 eV of the Fermi level it is lowest (0.22) at −0.15 eV."]}, "run_times": {"this_property": ["Our DFT code, r²SCAN single point with density of states (6 atoms, 676 k-points, 3,456-point k-mesh for the density of states): 33 s on 4 vCPUs (AMD EPYC)."]}}